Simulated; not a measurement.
{"formula": "MnMoO4", "space_group": "I-4", "property": "electric field gradients and quadrupole couplings", "method": {"name": "r²SCAN+U+rVV10 (U = 1.7 eV on Mn and 2.7 eV on Mo)", "program": "dft", "known_error": "In our tests on 74 crystals, none a known magnet or with a U, 83 quadrupole couplings lay typically 10% from the measured ones, but small ones can be far off, and in four salts with nearly degenerate d orbitals Fe's Mössbauer splittings were mostly 1.6 to 3 times too large."}, "notes": ["The gradients are for atoms at rest. Vzz is the tensor's principal value of largest size. A coupling is the size of eQVzz/h, for the isotope's tabulated quadrupole moment Q (Stone, IAEA, INDC(NDS)-0833, 2021).", "The gradients are those of the magnetic state, whose order, uneven filling of the orbitals or slight distortion can give a site a gradient or an asymmetry that the structure's symmetry forbids. Where it makes a site's atoms differ, the largest is given. An NQR line leaves out the hyperfine field of that order, which would split it.", "The remaining notes are on the crystal's structure and ground state.", "In our tests on oxides of divalent Mn or Ni, the gap in r²SCAN with a U was mostly too narrow, by up to 1.8 eV.", "r²SCAN+U+rVV10 can choose the wrong magnetic order, or give one to a crystal that really has none."], "caution": "The crystal's structure or ground state is in some doubt; see the notes after the results.", "structure": {"cell": {"a": 6.145, "c": 8.688}, "sites": [["Mn", "2a", 0, 0, 0], ["Mo", "2c", 0, 0.5, 0.25], ["O", "8g", 0.0057, 0.2657, 0.1328]], "relaxed_in": "r²SCAN+U+rVV10 (U = 1.7 eV on Mn and 2.7 eV on Mo)", "starting_structure": "a calculated one from the Alexandria database"}, "values": {"sites": {"Mn": {"Vzz_1e21_V_per_m2": 0.0}, "Mo": {"Vzz_1e21_V_per_m2": 0.049, "asymmetry": 0.08, "isotope": "95Mo", "quadrupole_coupling_size_MHz": 0.026, "highest_NQR_line_MHz": 0.008}, "O": {"Vzz_1e21_V_per_m2": 3.66, "asymmetry": 0.01, "Vzz_axis": "towards a neighbouring Mo", "isotope": "17O", "quadrupole_coupling_size_MHz": 2.27, "highest_NQR_line_MHz": 0.68}}}, "ground_state": {"method": "r²SCAN+U+rVV10", "program": "dft", "energy_above_hull_meV_per_atom": 168, "magnetic_order": "antiferromagnetic"}, "notes_on_the_results": {"notes": ["Among the atoms of O, Vzz lies along 4 different directions.", "By Löwdin's projections, O's p orbital along the axis of Vzz holds 1.57 electrons, and the two across it 1.69 each on average. These counts move charge from anions to cations, so they compare only between sites with like neighbours, and to about 0.03 electron. In our tests an imbalance of under 0.2 electron followed the gradient poorly.", "At Mn, Vzz is under 0.005 in size, and is counted as zero.", "The remaining notes are on the crystal's structure and ground state.", "The crystal's structure is within 0.1 Å of space group F-43m.", "The crystal lies 168 meV per atom above another structure of this formula, one from the Materials Project in space group P2/c.", "Another structure of this formula, a measured one (COD 1527061) in space group C2/m, lies 120 meV per atom below the crystal."]}, "run_times": {"this_property": ["r²SCAN+U+rVV10 single point with electric field gradients (12 atoms, 108 k-points, spin-polarised): 19 s on 16 vCPUs (AMD EPYC).", "r²SCAN+U+rVV10 single point (12 atoms, 108 k-points, spin-polarised): 27 s on 16 vCPUs (AMD EPYC).", "Together these used 12 vCPU-minutes."]}}